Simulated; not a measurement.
{"formula": "Y7InS5", "space_group": "Cmcm", "property": "Bader charges", "method": {"name": "r²SCAN, with Bader's analysis of the density", "program": "our DFT code", "known_error": "In our tests on over 100 crystals, our DFT code's and VASP's mean charges of an element differed by 0.01 e in the median, and by about 0.3 e at most, in perchlorates, where our DFT code's match a calculation with all the electrons."}, "notes": ["Sites are numbered by element in the order of the structure's list, and are given only where an element's atoms differ by 0.05 e or more.", "A Bader charge is not an oxidation state: in a salt it's usually smaller, and in an alloy it also counts how the atoms share the space.", "Our own script averages the atoms' charges, and gives any maximum of the density on a bond between two like atoms of a non-metal or metalloid to those atoms.", "Electrons between the atoms, as in an electride, count as an atom's unless the density has a maximum there."], "values": {"mean_charges_e": {"Y": 1.58, "In": -2.21, "S": -1.73}, "charges_of_unlike_sites_e": {"Y1": 1.34, "Y2": 1.67, "Y3": 1.45, "Y4": 1.76, "S1": -1.65, "S2": -1.74, "S3": -1.77}, "mean_basin_volumes_Å3": {"Y": 17.2, "In": 43.6, "S": 27.2}, "electrons_outside_the_atoms_per_formula_unit": 0.22}, "structure": {"cell": {"a": 3.933, "b": 13.066, "c": 23.476}, "sites": [["Y", "4c", 0, 0.4843, 0.25], ["Y", "8f", 0, 0.0941, 0.6104], ["Y", "8f", 0, 0.1758, 0.172], ["Y", "8f", 0, 0.363, 0.5354], ["In", "4c", 0, 0.8019, 0.25], ["S", "4a", 0, 0, 0], ["S", "8f", 0, 0.2731, 0.0699], ["S", "8f", 0, 0.4567, 0.6387]], "relaxed_in": "r²SCAN", "starting_structure": "a calculated one from the Alexandria database"}, "ground_state": {"method": "r²SCAN", "program": "our DFT code", "energy_above_hull_meV_per_atom": 3, "magnetic_order": "none"}, "notes_on_the_results": {"notes": ["The density has maxima away from the nuclei, whose 0.22 electrons per formula unit belong to no atom."]}, "run_times": {"this_property": ["Our DFT code, r²SCAN single point with Bader charges (26 atoms, 216 k-points): 44 s on 16 vCPUs (AMD EPYC)."]}}